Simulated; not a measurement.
{"molecule": "CuH(vtms)", "what": "How hydrido(vinyltrimethylsilane)copper ionises, takes up an electron and breaks into ions, in the gas", "formula": "C5H13CuSi", "ligands": {"vtms": "vinyltrimethylsilane"}, "about": "Each species is calculated as one molecule in vacuum, in its lowest form found. Molecules are chosen to fill series, and some have never been made.", "series": ["The ions of Cu(vtms)X, in the gas", "Ions by the loss of X from Cu(vtms)X, in the gas", "Ions by the loss of vtms from Cu(vtms)X, in the gas"], "method": {"program": "PySCF 2.15.1, with density fitting. Our own code converges most of its orbitals, by direct minimisation, moves the atoms, and does some of its sums in a faster order.", "structures": "Relaxed in ωB97X-D3(BJ) and def2-TZVP (def2-SVP on C and H past 12 atoms), with core potentials beyond Kr, and with diffuse s and p functions for an anion. Differences of its forces gave the harmonic vibrations. Hirshfeld's charges and spins rest on spherical, spin-restricted Hartree–Fock atoms in their ground configurations, with fractional fillings.", "search": "A neutral's shapes, conformers and spins were searched with the learned potential OrbMol-v2, and then with DFT. Each ion was relaxed in its likely spins, first in def2-SVP, from the neutral's structure, from forms that the potential proposed and, with up to 8 atoms, from stretched and bent ones. It's the lowest form that any start reached, even if its bonds changed. Other isomers weren't searched for, and may lie lower.", "energies": "Differences of single points on those structures, with all electrons and scalar relativity (X2C), in x2c-TZVPPall with diffuse s, p and d functions (on H, x2c-TZVPall with a diffuse s). Each electronic state is the lowest found in ωB97X-D3(BJ), and the other methods start from it. Open shells are unrestricted, and so is a singlet where that was found to lower it. The main method is ωB97M-V, whose VV10 term is added after convergence, and B2GP-PLYP is a double hybrid. Each species has the spin that is lowest in ωB97M-V, unless all three other functionals put another lower. PBE0, and r²SCAN more so, tend to spread a hole or an extra electron too widely, which makes such ions too stable. An anion counts only if it holds its electron, in ωB97M-V and at its own structure, since the energy of one that doesn't depends on the basis.", "CCSD(T)": "On BHandHLYP's determinant of the same state, in x2c-QZVPPall with diffuse s to f functions (on H, x2c-TZVPPall with diffuse s and p). The empty orbitals are cut to the natural ones with fillings over about 10⁻⁴, and MP2 adds the rest. The valence is correlated, with the outer core of groups 1 to 12 and the filled d shell of groups 13 and 14. It isn't extrapolated to a complete basis.", "shared_terms": "Every method's value includes the same spin–orbit shift, from two-component X2C with Boettger's screening, in a split-valence basis, with 30% exact and 70% non-collinear Slater exchange, whose spin part is scaled where a transition metal's spin would otherwise change. In tests that scaling itself lowered a state by up to 0.14 eV (2% of an ionisation energy), and which states had it isn't recorded. The shift can also miss much of a degenerate level's lowering, which matters most in small radicals of heavy metals. Adiabatic values and thresholds are for 0 K, with the same unscaled zero-point energies. Vertical ones have none. An affinity is positive where the anion lies below the neutral.", "neutrals_whose_search_was_refined_in_PBE0-D3(BJ)_in_dft": ["CuH(vtms)", "Cu(vtms)", "CuH", "SiMe3(vinyl)"]}, "checks_against_measurements": ["On 24 measured vertical ionisation energies of transition metals' compounds (d⁰ and d¹⁰ halides and oxides, metallocenes and two carbonyls), ωB97M-V is off by a mean of 0.22 eV (2.3%), which passes the limit of 5% that was set beforehand, as do its trends. It had no case like this one, so this counts as unchecked.", "On 23 measured adiabatic ionisation energies of transition metals' compounds (small oxides, carbonyls, Cp compounds and three monofluorides), ωB97M-V is off by a mean of 0.22 eV (2.9%), which passes the limit of 5% that was set beforehand, as do its trends. It had no case like this one, so this counts as unchecked.", "On 36 measured adiabatic electron affinities of transition metals' compounds (mostly oxides and carbonyls, with only two halides), ωB97M-V is off by a mean of 0.20 eV (9.8%), which passes the limit of 12% that was set beforehand, as do its trends. It had no case like this one, so this counts as unchecked.", "On 14 measured vertical detachment energies (two thirds of them of metal halides' closed-shell anions), ωB97M-V is off by a mean of 0.13 eV (2.7%), but that is too few to judge. It gave no value for 1 more. Its mean signed error is -2.0%, and its largest is 0.22 eV. Its differences between related molecules are 17% off, and 5 of the 5 that are clearly not zero have the right sign. The other methods' mean errors are PBE0-D3(BJ) 11.1% on 14, r²SCAN-D4 15.0% on 14, B2GP-PLYP-D3(BJ) 5.4% on 14, CCSD(T) 1.2% on 14.", "On 16 measured thresholds of dissociative ionisation (of halomethanes, three hydrides and three carbonyls), ωB97M-V is off by a mean of 0.25 eV (2.1%), which passes the limit of 3% that was set beforehand, as do its trends. It had no case like this one, so this counts as unchecked.", "Vertical affinities and the other thresholds have no check of their own."], "check_of_the_search": "120 of these molecules, of up to 25 atoms, were drawn at random and calculated again from other starts, with twice the search. Of 63 main-group ones, 59 kept their ionisation energies and adiabatic affinity within 0.05 eV (about 0.5% of an ionisation energy), and in 1 a value changed by over 0.2 eV or only one search found the ion. Of 57 with a transition metal, 54 kept their ionisation energies and adiabatic affinity within 0.05 eV (about 0.5% of an ionisation energy), and in none a value changed by over 0.2 eV or only one search found the ion.", "check_in_a_second_code": "Psi4 1.11 repeated ωB97M-V's single points for 56 small molecules drawn at random, from its own first guess and with no search for the electronic state. Of 99 adiabatic ionisation energies and affinities, 88 agree within 0.02 eV (about 0.2% of an ionisation energy, or 1% of an affinity), and 9 differ by over 0.1 eV. In 8 of those Psi4's total energies are the higher, as they would be if it stopped in a higher state. The median difference is 0.3 meV. ", "doubts": ["Some of these results are doubtful; see the notes after them."], "ionisation": {"vertical_ionisation_energy": {"eV": {"ωB97M-V": 8.28, "PBE0-D3(BJ)": 8.2, "r²SCAN-D4": 8.32, "B2GP-PLYP-D3(BJ)": 9.19, "CCSD(T)": 8.53}, "agreement": "They agree on its sign, and span 0.99 eV (12% of ωB97M-V's).", "of_which_eV": {"spin–orbit": 0.0}}, "adiabatic_ionisation_energy": {"the_ion_is": "rearranged", "eV": {"ωB97M-V": 7.5, "PBE0-D3(BJ)": 7.27, "r²SCAN-D4": 7.57, "B2GP-PLYP-D3(BJ)": 7.62, "CCSD(T)": 7.69}, "agreement": "They agree on its sign, and span 0.42 eV (6% of ωB97M-V's).", "of_which_eV": {"zero-point": 0.11, "spin–orbit": 0.0}}, "the_ion's_relaxation_from_the_neutral's_structure_in_ωB97M-V_eV": -0.89, "the_orbital_that_is_emptied_in_ωB97M-V": {"percent_on": {"Cu 3d": 37, "H 1s": 31, "Cu 4s": 27}, "rms_radius_Å": 1.4, "without_that_electron_it_is_a": "doublet"}, "notes": ["CuH(vtms)⁺ has 1 stretched or broken Cu–H bond (2.85 Å) and 1 new C–H contact at a bonding distance (1.10 Å).", "A spectrum is unlikely to show the adiabatic value, since that form is so unlike the neutral, and a barrier may lie between them.", "In the search's def2-SVP, the lowest form with the neutral's bonds is a doublet 0.7 eV higher, which may not be a minimum."]}, "attachment": {"adiabatic_electron_affinity": {"eV": {"ωB97M-V": 0.44, "PBE0-D3(BJ)": 0.5, "r²SCAN-D4": 0.55, "B2GP-PLYP-D3(BJ)": 0.39, "CCSD(T)": 0.44}, "agreement": "They agree on its sign, and span 0.16 eV (36% of ωB97M-V's).", "of_which_eV": {"zero-point": 0.12, "spin–orbit": 0.0}}, "anion's_vertical_detachment_energy": {"eV": {"ωB97M-V": 0.78, "PBE0-D3(BJ)": 0.8, "r²SCAN-D4": 0.8, "B2GP-PLYP-D3(BJ)": 0.65, "CCSD(T)": 0.72}, "agreement": "They agree on its sign, and span 0.15 eV (19% of ωB97M-V's).", "of_which_eV": {"spin–orbit": 0.0}}, "the_extra_electron's_orbital_in_the_relaxed_anion_in_ωB97M-V": {"percent_on": {"C 2p": 72, "Cu 3d": 9, "beyond the free atoms' filled and partly filled shells": 10}, "rms_radius_Å": 2.0, "without_that_electron_it_is_a": "singlet"}, "notes": ["At the neutral's structure, CuH(vtms)⁻ isn't bound in these calculations, so no vertical affinity is given.", "With its dipole of 4.4 D in ωB97M-V, the neutral may hold an electron very weakly at its own structure, farther out than these bases reach."]}, "breaking": {"a_threshold_is": "The least energy that an electron has to bring, for two parts at rest in their lowest forms. An ion can appear later than that, since no barrier or rate of breaking is calculated, and attachment happens only at the molecule's resonances, which aren't calculated either. A negative threshold means that the step gives out energy. To break a bond into neutrals or an ion pair, an electron usually has to excite the molecule first, which can take several eV more than the energy given. Only the breaks that are listed were calculated, and another, such as one within a ligand or the loss of H2 or HX, may need less.", "breaks": [{"parts": [{"species": "Cu(vtms)", "name": "(vinyltrimethylsilane)copper", "spins": {"Cu(vtms)": "doublet", "Cu(vtms)⁺": "singlet", "Cu(vtms)⁻": "singlet"}, "in_ωB97M-V_eV": {"adiabatic ionisation energy, to Cu(vtms)⁺ (rearranged)": 5.32, "adiabatic electron affinity, to Cu(vtms)⁻ (as loosely held pieces)": 0.97}, "notes": ["Cu(vtms)⁺ has 1 new Cu–C contact at a bonding distance (2.27 Å).", "Cu(vtms)⁻ has 2 stretched or broken Cu–C bonds (4.19, 5.39 Å). Without the long bonds, its pieces are Cu (Hirshfeld charge -0.80) and C5H12Si (Hirshfeld charge -0.20).", "In the search's def2-SVP, the lowest form with the neutral's bonds is a triplet 0.3 eV higher, which may not be a minimum."]}, {"species": "H", "name": "hydrogen atom", "spins": {"H": "doublet", "H⁺": "singlet", "H⁻": "singlet"}, "in_ωB97M-V_eV": {"adiabatic ionisation energy": 13.45, "adiabatic electron affinity": 0.76}}], "thresholds": [{"bond dissociation energy at 0 K": "CuH(vtms) → Cu(vtms) + H", "eV": {"ωB97M-V": 3.57, "PBE0-D3(BJ)": 3.41, "r²SCAN-D4": 3.64, "B2GP-PLYP-D3(BJ)": 3.56, "CCSD(T)": 3.61}, "agreement": "They agree on its sign, and span 0.23 eV (6% of ωB97M-V's).", "of_which_eV": {"zero-point": -0.19, "spin–orbit": 0.0}}, {"dissociative ionisation": "e⁻ + CuH(vtms) → Cu(vtms)⁺ (rearranged) + H + 2 e⁻", "eV": {"ωB97M-V": 8.89, "PBE0-D3(BJ)": 8.81, "r²SCAN-D4": 9.15, "B2GP-PLYP-D3(BJ)": 8.95, "CCSD(T)": 8.97}, "agreement": "They agree on its sign, and span 0.34 eV (4% of ωB97M-V's).", "of_which_eV": {"zero-point": -0.17, "spin–orbit": 0.0}, "dissociation_energy_of_CuH(vtms)⁺_into_these_in_ωB97M-V_eV": 1.4}, {"dissociative ionisation": "e⁻ + CuH(vtms) → Cu(vtms) + H⁺ + 2 e⁻", "eV": {"ωB97M-V": 17.02, "PBE0-D3(BJ)": 17.04, "r²SCAN-D4": 17.24, "B2GP-PLYP-D3(BJ)": 17.13, "CCSD(T)": 17.21}, "agreement": "They agree on its sign, and span 0.22 eV (1% of ωB97M-V's).", "of_which_eV": {"zero-point": -0.19, "spin–orbit": 0.0}, "dissociation_energy_of_CuH(vtms)⁺_into_these_in_ωB97M-V_eV": 9.53}, {"dissociative attachment": "e⁻ + CuH(vtms) → Cu(vtms)⁻ (as loosely held pieces) + H", "eV": {"ωB97M-V": 2.6, "PBE0-D3(BJ)": 2.44, "r²SCAN-D4": 2.8, "B2GP-PLYP-D3(BJ)": 2.63, "CCSD(T)": 2.58}, "agreement": "They agree on its sign, and span 0.36 eV (14% of ωB97M-V's).", "of_which_eV": {"zero-point": -0.21, "spin–orbit": 0.0}, "dissociation_energy_of_CuH(vtms)⁻_into_these_in_ωB97M-V_eV": 3.03}, {"dissociative attachment": "e⁻ + CuH(vtms) → Cu(vtms) + H⁻", "eV": {"ωB97M-V": 2.81, "PBE0-D3(BJ)": 2.82, "r²SCAN-D4": 2.96, "B2GP-PLYP-D3(BJ)": 3.05, "CCSD(T)": 2.89}, "agreement": "They agree on its sign, and span 0.24 eV (9% of ωB97M-V's).", "of_which_eV": {"zero-point": -0.19, "spin–orbit": 0.0}, "dissociation_energy_of_CuH(vtms)⁻_into_these_in_ωB97M-V_eV": 3.24}, {"ion pair": "e⁻ + CuH(vtms) → Cu(vtms)⁺ (rearranged) + H⁻ + e⁻", "eV": {"ωB97M-V": 8.13, "PBE0-D3(BJ)": 8.23, "r²SCAN-D4": 8.47, "B2GP-PLYP-D3(BJ)": 8.44, "CCSD(T)": 8.25}, "agreement": "They agree on its sign, and span 0.34 eV (4% of ωB97M-V's).", "of_which_eV": {"zero-point": -0.17, "spin–orbit": 0.0}}]}, {"parts": [{"species": "CuH", "name": "copper monohydride", "spins": {"CuH": "singlet", "CuH⁺": "doublet", "CuH⁻": "doublet"}, "in_ωB97M-V_eV": {"adiabatic ionisation energy": 9.38, "adiabatic electron affinity": 0.32}}, {"species": "SiMe3(vinyl)", "name": "vinyltrimethylsilane", "spins": {"SiMe3(vinyl)": "singlet", "SiMe3(vinyl)⁺": "doublet"}, "in_ωB97M-V_eV": {"adiabatic ionisation energy": 9.09}, "notes": ["No form of SiMe3(vinyl)⁻ was found that holds its electron and lies less than 1 eV above SiMe3(vinyl), in ωB97X-D3(BJ) and without zero-point energy."]}], "thresholds": [{"bond dissociation energy at 0 K": "CuH(vtms) → CuH + SiMe3(vinyl)", "eV": {"ωB97M-V": 1.18, "PBE0-D3(BJ)": 1.26, "r²SCAN-D4": 1.54, "B2GP-PLYP-D3(BJ)": 1.37, "CCSD(T)": 1.41}, "agreement": "They agree on its sign, and span 0.36 eV (31% of ωB97M-V's).", "of_which_eV": {"zero-point": -0.09, "spin–orbit": 0.0}}, {"dissociative ionisation": "e⁻ + CuH(vtms) → CuH⁺ + SiMe3(vinyl) + 2 e⁻", "eV": {"ωB97M-V": 10.56, "PBE0-D3(BJ)": 10.63, "r²SCAN-D4": 10.99, "B2GP-PLYP-D3(BJ)": 11.36, "CCSD(T)": 10.89}, "agreement": "They agree on its sign, and span 0.80 eV (8% of ωB97M-V's).", "of_which_eV": {"zero-point": -0.1, "spin–orbit": 0.0}, "dissociation_energy_of_CuH(vtms)⁺_into_these_in_ωB97M-V_eV": 3.06}, {"dissociative ionisation": "e⁻ + CuH(vtms) → CuH + SiMe3(vinyl)⁺ + 2 e⁻", "eV": {"ωB97M-V": 10.27, "PBE0-D3(BJ)": 10.16, "r²SCAN-D4": 10.31, "B2GP-PLYP-D3(BJ)": 10.52, "CCSD(T)": 10.72}, "agreement": "They agree on its sign, and span 0.56 eV (5% of ωB97M-V's).", "of_which_eV": {"zero-point": -0.16, "spin–orbit": 0.0}, "dissociation_energy_of_CuH(vtms)⁺_into_these_in_ωB97M-V_eV": 2.77}, {"dissociative attachment": "e⁻ + CuH(vtms) → CuH⁻ + SiMe3(vinyl)", "eV": {"ωB97M-V": 0.86, "PBE0-D3(BJ)": 0.8, "r²SCAN-D4": 0.96, "B2GP-PLYP-D3(BJ)": 1.01, "CCSD(T)": 1.0}, "agreement": "They agree on its sign, and span 0.21 eV (24% of ωB97M-V's).", "of_which_eV": {"zero-point": -0.11, "spin–orbit": 0.0}, "dissociation_energy_of_CuH(vtms)⁻_into_these_in_ωB97M-V_eV": 1.29}, {"ion pair": "e⁻ + CuH(vtms) → CuH⁻ + SiMe3(vinyl)⁺ + e⁻", "eV": {"ωB97M-V": 9.94, "PBE0-D3(BJ)": 9.7, "r²SCAN-D4": 9.73, "B2GP-PLYP-D3(BJ)": 10.16, "CCSD(T)": 10.31}, "agreement": "They agree on its sign, and span 0.61 eV (6% of ωB97M-V's).", "of_which_eV": {"zero-point": -0.19, "spin–orbit": 0.0}}]}], "notes": ["In ωB97M-V the lowest dissociative ionisation here is e⁻ + CuH(vtms) → Cu(vtms)⁺ (rearranged) + H + 2 e⁻, at 8.89 eV. It's the lowest in the other methods too.", "Of the thresholds given, the lowest whose ion keeps its own bonds is e⁻ + CuH(vtms) → CuH + SiMe3(vinyl)⁺ + 2 e⁻, at 10.27 eV.", "In ωB97M-V the lowest dissociative attachment here is e⁻ + CuH(vtms) → CuH⁻ + SiMe3(vinyl), at 0.86 eV. It's the lowest in the other methods too."]}, "structures": [{"species": "CuH(vtms)", "spin": "singlet", "in_ωB97X-D3(BJ)": {"parts": [{"part": "Cu", "count": 1, "Hirshfeld_charge_e": 0.21}, {"part": "H", "count": 1, "distances_Å": {"Cu–H": 1.531}, "Hirshfeld_charge_e": -0.28}, {"part": "vtms", "count": 1, "distances_Å": {"Cu–C": [2.101, 2.126]}, "Hirshfeld_charge_e": 0.07}], "angles_degrees": {"H–Cu–vtms": [179]}, "zero_point_energy_eV": 4.4, "atoms_Å": "Cu 0.000 0.000 0.000; H 1.104 0.960 0.451; C -1.784 -0.740 -0.890; C -1.070 -1.774 -0.353; Si 0.274 -2.744 -1.255; C 0.754 -1.810 -2.800; C -0.431 -4.423 -1.689; C 1.729 -2.927 -0.100; H -2.633 -0.282 -0.368; H -1.622 -0.409 -1.923; H -1.373 -2.121 0.645; H -0.098 -1.679 -3.485; H 1.160 -0.814 -2.555; H 1.536 -2.364 -3.344; H 0.328 -5.040 -2.198; H -1.299 -4.329 -2.360; H -0.754 -4.965 -0.787; H 1.433 -3.433 0.832; H 2.150 -1.945 0.166; H 2.525 -3.526 -0.572"}}, {"species": "CuH(vtms)⁺", "spin": "doublet", "⟨S²⟩_in_ωB97M-V": 0.76, "starts_relaxed": {"by the learned potential": 26, "by DFT": 4}, "in_ωB97X-D3(BJ)": {"parts": [{"part": "Cu", "count": 1, "Hirshfeld_charge_e": 0.61, "Hirshfeld_spin": 0.26}, {"part": "H", "count": 1, "distances_Å": {"Cu–H": 2.85}, "Hirshfeld_charge_e": 0.08, "Hirshfeld_spin": 0.02}, {"part": "vtms", "count": 1, "distances_Å": {"Cu–C": [1.99, 2.594]}, "Hirshfeld_charge_e": 0.31, "Hirshfeld_spin": 0.71}], "angles_degrees": {"H–Cu–vtms": [33]}, "zero_point_energy_eV": 4.508, "atoms_Å": "Cu 0.000 0.000 0.000; H -1.385 1.123 2.223; C 0.706 0.867 1.647; C -0.457 0.589 2.484; Si -0.087 1.348 4.313; C 0.158 3.171 4.080; C -1.627 0.929 5.260; C 1.423 0.474 4.943; H 1.630 0.308 1.850; H 0.875 1.906 1.332; H -0.638 -0.469 2.732; H 0.253 3.649 5.070; H -0.699 3.641 3.572; H 1.074 3.402 3.516; H -1.527 1.305 6.291; H -1.791 -0.158 5.318; H -2.521 1.397 4.820; H 1.601 0.775 5.989; H 2.326 0.732 4.370; H 1.299 -0.621 4.935"}}, {"species": "CuH(vtms)⁻", "spin": "doublet", "⟨S²⟩_in_ωB97M-V": 0.75, "starts_relaxed": {"by the learned potential": 22, "by DFT": 2}, "in_ωB97X-D3(BJ)": {"parts": [{"part": "Cu", "count": 1, "Hirshfeld_charge_e": 0.07, "Hirshfeld_spin": 0.24}, {"part": "H", "count": 1, "distances_Å": {"Cu–H": 1.558}, "Hirshfeld_charge_e": -0.33, "Hirshfeld_spin": 0.01}, {"part": "vtms", "count": 1, "distances_Å": {"Cu–C": [2.063, 2.117]}, "Hirshfeld_charge_e": -0.74, "Hirshfeld_spin": 0.76}], "angles_degrees": {"H–Cu–vtms": [172]}, "zero_point_energy_eV": 4.281, "atoms_Å": "Cu 0.000 0.000 0.000; H 1.149 1.008 0.298; C -1.724 -0.970 -0.585; C -0.835 -1.945 0.028; Si 0.383 -2.948 -0.873; C 1.019 -2.060 -2.411; C -0.298 -4.610 -1.508; C 1.851 -3.396 0.226; H -2.636 -0.663 -0.054; H -1.827 -0.950 -1.681; H -1.020 -2.199 1.082; H 0.186 -1.815 -3.091; H 1.511 -1.114 -2.132; H 1.739 -2.688 -2.964; H 0.460 -5.179 -2.076; H -1.166 -4.439 -2.167; H -0.639 -5.238 -0.667; H 1.503 -3.893 1.148; H 2.391 -2.482 0.520; H 2.552 -4.078 -0.285"}}], "notes_on_the_results": {"doubts": ["ωB97M-V is 0.45 eV from CCSD(T) for e⁻ + CuH(vtms) → CuH + SiMe3(vinyl)⁺ + 2 e⁻ (and over 0.35 eV for 1 more threshold), so the main value is unsure.", "The double hybrid lies 0.87 eV outside the other functionals' range for the vertical ionisation energy. Either side may be wrong, as where one determinant describes a species badly."]}, "run_times": ["ωB97X-D3(BJ) relaxations of a neutral species, with its vibrations, and its single points in four functionals and with spin–orbit coupling, and its ions at that structure, its Hartree–Fock orbitals and its dipole in small fields, in PySCF, 3 runs (18 to 20 atoms): 507 to 1,921 s each on 8 vCPUs (AMD EPYC).", "CCSD(T) in a quadruple-zeta basis, in PySCF, 11 runs (19 to 20 atoms): 888 to 14,352 s each on 32 vCPUs (AMD EPYC, Intel Xeon).", "search over the ions' shapes, conformers and spins, with the learned potential OrbMol-v2, 3 runs (18 to 20 atoms): 91 to 129 s each on 4 vCPUs (AMD EPYC).", "ωB97X-D3(BJ) relaxations of a cation, with its vibrations, and its single points in four functionals and with spin–orbit coupling, in PySCF, 3 runs (18 to 20 atoms): 427 to 1,390 s each on 8 vCPUs (AMD EPYC, Intel Xeon).", "ωB97X-D3(BJ) relaxations of an anion, with its vibrations, and its single points in four functionals and with spin–orbit coupling, in PySCF, 2 runs (19 to 20 atoms): 2,087 to 2,265 s each on 8 vCPUs (AMD EPYC, Intel Xeon).", "ωB97X-D3(BJ) relaxations of a neutral species, with its vibrations, and its single points in four functionals and with spin–orbit coupling, and its ions at that structure, its Hartree–Fock orbitals and its dipole in small fields, in PySCF, 2 runs (1 to 2 atoms): 6 to 59 s each on 4 vCPUs (AMD EPYC).", "CCSD(T) in a quadruple-zeta basis, in PySCF, 6 runs (1 to 2 atoms): 4 to 52 s each on 4 vCPUs (AMD EPYC, Intel Xeon).", "ωB97X-D3(BJ) relaxations of a cation, with its vibrations, and its single points in four functionals and with spin–orbit coupling, in PySCF, 2 runs (1 to 2 atoms): 4 to 36 s each on 4 vCPUs (AMD EPYC, Intel Xeon).", "ωB97X-D3(BJ) relaxations of an anion, with its vibrations, and its single points in four functionals and with spin–orbit coupling, in PySCF, 2 runs (1 to 2 atoms): 4 to 64 s each on 4 vCPUs (AMD EPYC).", "CCSD(T) in a quadruple-zeta basis, in PySCF, 3 runs (18 atoms): 254 to 1,486 s each on 16 vCPUs (AMD EPYC, Intel Xeon).", "ωB97X-D3(BJ) relaxations of an anion, in PySCF (18 atoms): 244 s on 8 vCPUs (AMD EPYC)."]}